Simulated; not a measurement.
{"formula": "PdZnIn", "space_group": "Cmcm", "property": "Bader charges", "method": {"name": "r²SCAN, with Bader's analysis of the density", "program": "our DFT code", "known_error": "In our tests on over 100 crystals, our DFT code's and VASP's mean charges of an element differed by 0.01 e in the median, and by about 0.3 e at most, in perchlorates, where our DFT code's match a calculation with all the electrons."}, "notes": ["A Bader charge is not an oxidation state: in a salt it's usually smaller, and in an alloy it also counts how the atoms share the space.", "Our own script averages the atoms' charges, and gives any maximum of the density on a bond between two like atoms of a non-metal or metalloid to those atoms.", "Electrons between the atoms, as in an electride, count as an atom's unless the density has a maximum there."], "values": {"mean_charges_e": {"Pd": -0.77, "Zn": 0.28, "In": 0.49}, "mean_basin_volumes_Å3": {"Pd": 19.0, "Zn": 13.4, "In": 19.3}}, "structure": {"cell": {"a": 4.133, "b": 9.524, "c": 5.259}, "sites": [["Pd", "4c", 0, 0.4147, 0.25], ["Zn", "4a", 0, 0, 0], ["In", "4c", 0, 0.7098, 0.25]], "relaxed_in": "r²SCAN", "starting_structure": "a calculated one from the Alexandria database"}, "ground_state": {"method": "r²SCAN", "program": "our DFT code", "energy_above_hull_meV_per_atom": 28, "magnetic_order": "none"}, "run_times": {"this_property": ["Our DFT code, r²SCAN single point with Bader charges (6 atoms, 960 k-points): 28 s on 4 vCPUs (AMD EPYC)."]}}